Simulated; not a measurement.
{"formula": "LaAuGa5", "space_group": "P4/mmm", "property": "optical response and colour of a metal", "method": {"name": "r²SCAN", "program": "dft", "known_error": "In our tests on 21 metals, its reflectance near 633 nm missed the measured one by 4 percentage points in the median, but by 19 to 28 in copper, TiN and AuAl₂, and in an earlier test by 38 in VN."}, "notes": ["The spectrum is that of independent particles, without local fields or spin–orbit coupling. The free electrons' damping isn't calculated, but taken as 0.1 eV. The transitions between bands are smeared by 0.1 eV, and their lifetimes, which would smooth peaks and dips, are left out.", "A reflectance is a flat surface's at normal incidence, and the colour is that of its mirror reflection in daylight. They and ε are means over polarisations. The film is free-standing and has that mean ε, and the sunlight is AM1.5G. The sphere is far smaller than the wavelength, and a value for a range is a mean over photon energy. The dip is the lowest clear local minimum from 390 to 750 nm, and its place is only rough.", "r²SCAN misplaces the f levels of La, so the transitions from or to them are unreliable.", "The lowest plasmon is taken as the first energy at which ε₁ rises through zero with an ε₂ under 2, or under 5 if that zero is sharp. The strongest peak of energy loss can lie far higher. Over 8 eV ε₁ often grazes zero, so the plasmon can be many eV wide, and another zero could have counted. Its energy hasn't been tested against measurement."], "values": {"unscreened_plasma_energy_of_free_electrons_eV": 5.4, "least_unscreened_plasma_energy_over_polarisations_eV": 4.14, "polarisation_of_plasmon_and_onset": "across c", "lowest_plasmon_eV": 13.63, "interband_onset_eV": null, "reflectance_percent": {"450 nm": 65, "550 nm": 70, "633 nm": 68, "650 nm": 67}, "permittivity_at_633_nm": {"ε1": -11, "ε2": 32}, "dip_in_reflectance": {"wavelength_nm": 730, "reflectance_percent": 64}, "interband_ε2": {"0.5 eV": 75, "0.75 eV": 57, "1 eV": 51, "1.25 eV": 34, "1.5 eV": 29, "2 eV": 31, "3 eV": 14, "5 eV": 6.5}, "plasmonic_quality_−ε1/ε2_at_633_nm": 0.34, "colour_CIELAB": {"L*": 87, "a*": -1, "b*": 4, "C*": 4}, "sunlight_absorbed_by_an_opaque_piece_percent": 30, "daylight_through_a_10_nm_film_percent": 16, "width_of_hyperbolic_range_eV": 0.0, "absorption_of_a_small_sphere_in_water_um2_per_um3": {"400 to 700 nm": 13, "700 to 1350 nm": 3.7}, "mean_interband_ε2_from_800_to_2500_nm": 47}, "structure": {"cell": {"a": 4.522, "c": 7.05}, "sites": [["La", "1a", 0, 0, 0], ["Au", "1b", 0, 0, 0.5], ["Ga", "1c", 0.5, 0.5, 0], ["Ga", "4i", 0, 0.5, 0.2984]], "relaxed_in": "r²SCAN", "starting_structure": "a calculated one from the Alexandria database"}, "ground_state": {"method": "r²SCAN", "program": "dft", "energy_above_hull_meV_per_atom": 160, "magnetic_order": "none"}, "notes_on_the_results": {"notes": ["The free electrons' plasma energy is 5.40 eV (5.9 across c and 4.1 along c). The plasmon is given for light polarised across c, where the crystal conducts best. With the transitions between bands, the lowest plasmon lies at 13.63 eV, where that polarisation's ε₁ rises through zero and ε₂, with the free electrons' part, is 0.39.", "For light polarised across c, the ε₂ of the transitions between bands is already over 1 at 0.3 eV, the lowest energy that is looked at, so no onset is given. A clear window, in which it stays under 1 just above the plasmon, is looked for only where the plasmon lies under 5 eV.", "The absorption of a small sphere of it in water has no strong, clear peak between 0.5 and 5 eV, but rises to 82 μm² per μm³ by 5 eV. The sphere's plasmon needs ε₁ near −3.5 and a small ε₂.", "From 1.10 eV to 1.76 eV, ε₁ is negative for one polarisation and positive for another, and that is the widest of several such stretches. But to count as hyperbolic it has to be larger in size than ε₂ in both, and no such range is 0.05 eV wide. Within that stretch it comes nearest at 1.64 eV, where ε is −9.3 + 25i across c and 2.8 + 40i along c."]}, "run_times": {"this_property": ["r²SCAN single point with independent-particle optics (7 atoms, 392 k-points, 196-point k-mesh for the optics, 103 bands, k·p interpolation between the k-points): 30 s on 4 vCPUs (AMD EPYC)."]}}